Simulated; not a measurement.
{"material": "amorphous Si₈₉Ca₁₁ oxynitride with 27% N", "nominal_atomic_percent": {"Ca": 4.13, "N": 16.87, "O": 45.61, "Si": 33.39}, "how_its_cells_were_made": "The learned potential PET-MAD-S 1.6 cooled 6 melts of about 99 atoms (starting temperature 3900 to 4400 K) at 86 to 97 K/ps, with its pressure corrected to DFT's, to 45% of their starting temperature, and then to 300 K in a few ps. VASP, in r²SCAN+rVV10 without spin, then relaxed each glass's atoms and volume at 0 K. Springs kept the hot anions from pairing. So fast a quench leaves more disorder than a real glass has, and the composition may really crystallise or unmix.", "cell": "Number 6 of 6. One cell's values scatter about the glass's.", "atoms_in_the_cell": {"Ca": 4, "N": 18, "O": 47, "Si": 35}, "structure": {"method": "A learned potential's quench, last relaxed in r²SCAN+rVV10 by our DFT code.", "cubic_cell_side_angstrom": 11.122, "positions_angstrom": {"Ca": [[6.43, 4.71, 7.29], [5.75, 1.57, 1.15], [7.18, 5.27, 0.27], [9.62, 0.08, 4.47]], "N": [[10.76, 6.48, 6.06], [8.08, 9.69, 8.53], [5.69, 3.88, 1.5], [3.5, 6.65, 3.91], [6.66, 6.15, 2.7], [10.69, 10.94, 8.37], [9.24, 2.32, 8.34], [4.19, 5.05, 6.32], [10.72, 4.52, 8.92], [4.57, 4.19, 3.72], [7.35, 0.34, 10.83], [2.59, 4.76, 1.93], [10.84, 9.51, 3.23], [0.41, 5.54, 0.39], [8.59, 0.31, 6.46], [3.52, 2.15, 1.67], [10.47, 9.44, 6.37], [1.38, 8.64, 7.56]], "O": [[9.12, 3.57, 10.93], [6.19, 9.29, 6.78], [9.21, 2.46, 5.32], [3.61, 9.82, 0.5], [10.6, 1.49, 10.56], [9.85, 6.72, 10.24], [2.57, 9.12, 3.32], [8.39, 5.06, 5.9], [3.69, 7.92, 8.98], [6.3, 7.45, 8.61], [1.43, 8.14, 5.06], [6.25, 0.94, 8.56], [2.25, 4.24, 8.03], [9.08, 6.5, 1.68], [8.22, 7.48, 6.85], [8.82, 7.08, 4.3], [1.34, 6.68, 9.27], [4.1, 8.76, 5.58], [1.09, 7.02, 2.78], [10.99, 8.21, 0.83], [9.08, 1.59, 1.57], [2.06, 3.37, 10.83], [5.58, 9.8, 9.47], [3.04, 2.41, 6.28], [10.25, 4.56, 4.22], [1.85, 4.93, 4.8], [1.76, 0.04, 6.53], [1.02, 10.46, 1.12], [4.73, 3.19, 8.14], [9.46, 10.22, 0.94], [7.81, 8.63, 2.64], [7.08, 2.79, 6.67], [7.55, 3.82, 3.7], [0.14, 3.13, 1.46], [4.4, 0.15, 5.83], [7.27, 11.08, 2.32], [4.49, 1.98, 10.36], [5.28, 9.11, 2.21], [6.21, 10.03, 4.38], [1.7, 9.31, 10.0], [2.3, 0.75, 10.62], [0.21, 3.81, 6.43], [5.33, 7.78, 11.05], [3.65, 0.77, 8.21], [3.28, 7.35, 1.33], [0.82, 2.13, 8.37], [7.79, 4.69, 9.11]], "Si": [[3.58, 5.14, 4.78], [10.6, 1.41, 8.93], [3.13, 8.15, 4.51], [3.53, 3.77, 7.14], [9.04, 6.56, 5.79], [1.01, 8.54, 3.43], [7.23, 8.46, 7.69], [10.35, 6.76, 0.71], [8.79, 3.91, 4.73], [2.16, 10.36, 0.01], [5.25, 9.91, 5.66], [6.18, 4.58, 3.01], [4.85, 1.69, 8.8], [4.03, 3.69, 2.15], [10.06, 2.47, 0.6], [2.07, 8.1, 8.99], [2.59, 6.38, 2.44], [3.02, 2.08, 0.09], [0.08, 5.84, 9.84], [6.63, 9.66, 2.87], [3.18, 0.85, 6.67], [4.36, 8.49, 1.05], [8.02, 7.02, 2.88], [8.32, 0.21, 1.0], [1.31, 4.2, 0.92], [9.11, 3.81, 9.24], [6.92, 10.78, 9.39], [0.69, 10.21, 7.32], [5.17, 8.25, 9.5], [0.32, 4.95, 5.3], [8.41, 1.94, 6.78], [9.31, 10.34, 7.47], [10.81, 9.64, 1.55], [0.74, 3.68, 7.94], [0.34, 8.01, 6.35]]}}, "density": {"method": "The volume that VASP's r²SCAN+rVV10 gave after the learned potential's quench.", "known_error": "It was 4% from the measured density (root mean square) in 45 oxide glasses and dense films.", "g_per_cm3": 2.59}, "thermal_conductivity": {"method": "Calculated by the harmonic theory of Allen and Feldman, in r²SCAN+rVV10 without spin, by our plane-wave PAW DFT code. That relaxed the cell's atoms again at its volume, to 0.003 eV/Å, and found its force constants by perturbation theory, at 500 eV and Γ. They were interpolated to 4×4×4 wavevectors, with the long-ranged forces of the Born charges. A mode's diffusivity sums its couplings to the others by the heat flux, and we gave that sum's delta function a Gaussian's standard deviation of 1.5 meV, which is four spacings of the lower half of the modes. The modes have Bose–Einstein statistics, and the structure is frozen at every temperature. Anharmonicity, the long free paths of sound waves, any electrons' heat and a film's interfaces are left out.", "known_error": "It usually reads low, and it failed its check on films. For about 55 bulk oxide glasses at room temperature, it gave a median 0.8 of the measured value, and 0.65 to 1.1 for eight in ten. About a quarter of those were measured as diffusivities, which we multiplied by our own heat capacities. For 19 oxide and nitride films the median was 0.8 too, but that range was 0.5 to 1.6, and it predicted the changes between one laboratory's films no better than assuming none. In–Zn and In–Ga–Zn oxides read 0.45 to 0.75, and no oxide of Hf or Zr could be checked. Other temperatures are nearly unchecked, and the cold values can be much lower still, as Si₃N₄'s was at 100 K.", "at_300_k_w_per_m_k": 0.981, "along_x_y_and_z_at_300_k_w_per_m_k": [1.05, 0.907, 0.99], "by_temperature_w_per_m_k": {"100 K": 0.449, "150 K": 0.65, "200 K": 0.795, "250 K": 0.901, "300 K": 0.981, "400 K": 1.09, "500 K": 1.16, "600 K": 1.2}}, "dielectric_response": {"method": "Perturbation theory in r²SCAN+rVV10 by our DFT code, on a shifted 2×2×2 mesh, with the ions' part from the harmonic modes at Γ. One soft mode can dominate that part in a cell.", "known_error": "These weren't themselves checked against measurements. In 356 oxide cells both constants were a median 2% above those of a method in VASP, whose static constant erred by about 25% against measured oxides. That one was 1.6 to 1.8 times too high for five of nine films with much La or Zr, and only 0.4 to 0.6 of the four highest measured constants, those of Nb₂O₅, SrTa₂O₆, LaLuO₃ and a bismuth borate.", "electronic_dielectric_constant": 2.73, "static_dielectric_constant": 6.11, "mean_born_charges_e": {"Ca": 2.34, "N": -2.09, "O": -1.77, "Si": 3.18}}, "run_times": ["r²SCAN+rVV10 relaxation, perturbation theory with a field and Allen–Feldman sums in our DFT code (104 atoms): 469 s on 16 vCPUs (AMD EPYC)."]}